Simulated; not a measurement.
{"formula": "Sc4SiSe3", "space_group": "I4/mmm", "property": "surface energy and work function", "of": {"face": "(1 0 1)", "terminations": ["ScSe, with ScSi at 1.19 Å beneath it as cut", "ScSe, with ScSe at 1.25 Å and ScSi at 2.44 Å beneath it as cut"]}, "method": {"name": "r²SCAN on a slab", "program": "dft", "known_error": "In our r²SCAN tests, work functions were 0.2 eV too low on average and up to 0.7 (37 faces of 16 crystals), and five elements' mean surface energies within 21% of measurement; compounds' are untested."}, "notes": ["The surface stress is rough: in our test on one face of a metal, it went from 0.8 to 1.9 N/m with the mesh and the thickness.", "The cut breaks 14.9 Sc–Se (2.72 to 2.89 Å) and 3.0 Sc–Si (2.72 Å) bonds per nm², for the two new faces together.", "The slab's two sides differ, so its energy and stress are their means, and any pair of numbers is in the order of the terminations.", "The slab is bare and stoichiometric. A learned potential (PET-OMat) chose its cut and starting positions, from which r²SCAN relaxed it, with its middle held. A reconstruction may have been missed, and no other thickness was tried."], "structure": {"cell": {"a": 5.449, "c": 11.011}, "sites": [["Sc", "4c", 0, 0.5, 0], ["Sc", "4e", 0, 0, 0.2375], ["Si", "2a", 0, 0, 0], ["Se", "2b", 0, 0, 0.5], ["Se", "4d", 0, 0.5, 0.25]], "relaxed_in": "r²SCAN", "starting_structure": "a calculated one from the Alexandria database", "slab": {"atoms": 24, "thickness_A": 14.7, "surface_cell": {"a": 5.45, "b": 6.72, "gamma": 113.9}}}, "values": {"mean_surface_energy_J_per_m2": 0.88, "work_function_eV": [3.17, 2.93], "mean_tensile_surface_stress_averaged_over_directions_N_per_m": 1.1, "outer_atoms_move_out_from_slab_middle_A": [{"Se": 0.12, "Sc": -0.19}, {"Sc": -0.32, "Se": 0.12}]}, "ground_state": {"method": "r²SCAN", "program": "dft", "energy_above_hull_meV_per_atom": 3, "magnetic_order": "none"}, "notes_on_the_results": {"notes": ["Another cut of this face gives 0.89 J/m²."]}, "run_times": {"this_property": ["The learned potential PET-OMat, first guess at the structure, which DFT may not use (8 atoms): 14 s on 4 vCPUs (AMD EPYC).", "The learned potential PET-OMat, screening and relaxations of candidate slabs, 3 runs (at most 112 atoms): from 40 s (1 face) to 98 s (12 faces) on 16 vCPUs, summing to 3.1 min.", "r²SCAN relaxation in a fixed cell, 4 runs (cell with vacuum): from 19 s (24 atoms, 49 k-points, 5 steps) to 57 s (48 atoms, 21 k-points, 4 steps) on 16 vCPUs (AMD EPYC), summing to 2.5 min.", "r²SCAN single point, 6 runs: from 23 s (32 atoms, 50 k-points, cell with vacuum) to 82 s (48 atoms, 50 k-points, cell with vacuum) on 16 vCPUs (AMD EPYC), summing to 4.3 min.", "r²SCAN single point, 2 runs (8 atoms): 52 s (1,200 k-points) and 55 s (1,400 k-points) on 4 vCPUs (AMD EPYC).", "Together these used 2.8 vCPU-hours.", "These runs were for 4 cuts of its faces together."]}}